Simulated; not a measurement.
{"formula": "SrLa2O4", "space_group": "Fd-3m", "property": "refractive index and optical absorption", "method": {"name": "r²SCAN by independent particles, moved to HSE06's gap, without excitons, local fields, phonons or spin–orbit coupling", "program": "dft", "known_error": "In our tests on 54 crystals with direct gaps over 1.2 eV, it missed the refractive index measured below the gap by 3% on average, while Abbe numbers were about a quarter too high, and absorption near the edge was often only half the measured."}, "notes": ["r²SCAN misplaces the f levels of La, so the transitions from or to them are unreliable.", "The remaining notes are on the crystal's structure and ground state.", "The gap in r²SCAN is typically 20 to 30% too narrow, by our tests."], "caution": "The crystal's structure or ground state is in some doubt; see the notes after the results.", "structure": {"origin_choice": 2, "cell": {"a": 10.322}, "sites": [["Sr", "8a", 0.125, 0.125, 0.125], ["La", "16d", 0.5, 0.5, 0.5], ["O", "32e", 0.264, 0.264, 0.264]], "relaxed_in": "r²SCAN", "starting_structure": "a calculated one from the Materials Project"}, "values": {"refractive_index_at_long_wavelengths": 1.87, "electronic_permittivity": 3.5, "refractive_index_at_589_nm": 1.91, "abbe_number": 34, "onset_of_direct_absorption_at_1_per_μm_eV": 5.23, "onset_above_band_gap_eV": 0.09, "onset_of_direct_absorption_at_10_per_μm_eV": 5.6, "direct_absorption_at_589_nm_per_μm": 0, "efficiency_of_an_ideal_solar_cell_0.5_μm_thick_by_direct_absorption_percent": 0.0}, "ground_state": {"method": "r²SCAN", "program": "dft", "energy_above_hull_meV_per_atom": 72, "magnetic_order": "none"}, "notes_on_the_results": {"notes": ["Every transition is moved up by 0.89 eV, which makes the least direct gap 5.14 eV, as in HSE06. That is also its band gap.", "The transition across r²SCAN's least direct gap, at Γ, is allowed: its Kane energy 2|p|²/m is 1.6 eV, as a mean over polarisations. That is summed over the 3 transitions within about 0.03 eV of the lowest.", "Up to 12 eV, the mean ε₂, smoothed, has peaks of 5.1 at 7.3 eV and 4.2 at 10.3 eV.", "The onsets share the error of HSE06's gap. In our tests on crystals other than halides to which it gave 4 to 6 eV, HSE06 missed 14 measured band gaps by 0.4 eV on average, nearly always too narrow, and 28 edges of absorption by as much, either way.", "The remaining notes are on the crystal's structure and ground state.", "Another structure of this formula, one from the Materials Project in space group Pnma, lies 30 meV per atom below the crystal."]}, "run_times": {"this_property": ["HSE06 single point with band energies (14 atoms, 3×3×3 k-mesh, bands at 2 k-points): 23 s on 16 vCPUs (AMD EPYC).", "r²SCAN single point with independent-particle optics, 2 runs (14 atoms, 4×4×4 k-mesh): 12 s (1 k-point for the optics, 87 empty bands) and 1.8 min (112 empty bands) on 4 vCPUs (Intel Xeon).", "Together these used 14 vCPU-minutes."]}}